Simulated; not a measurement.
{"property": "core-level binding energies and their shifts (XPS)", "surface": "bare monoclinic ZrO₂(-111)", "species": "SiH2I2 (diiodosilane), adsorbed whole. 2 of its I are each bonded to 1 Zr of the surface; its Si is bonded to 1 O of the surface.", "structure_from": "r²SCAN+rVV10 in our DFT code relaxed it, after a search with a learned potential. It's the lowest structure found in which the adsorbate stays whole, but the search also met a lower product of a reaction. In that functional it lies at -1.95 eV from the clean slab and the free adsorbate.", "series": ["Core levels after adsorption of the disubstituted silanes, SiH2X2, on bare monoclinic ZrO₂(-111), changing the group X", "Core levels after adsorption of SiH2I2 on bare oxides, changing the oxide", "Core levels after adsorption of SiH2I2 on monoclinic ZrO₂(-111), changing how the surface is ended"], "slab": "The slab was cut from the bulk crystal, with 3 trilayers, of which the lowest is held. Its back is bare and relaxed. Here its cell has 72 O, 36 Zr, Si, 2 H and 2 I in all, on 1.33 nm², which makes 0.75 of the added species per nm².", "definition": "A binding energy is the energy that takes one electron out of that atom's core shell, with the other electrons relaxed and the nuclei held, as in the main line of an X-ray photoelectron spectrum (XPS). It counts from the clean face's vacuum level, with the substrate's own lines held where they are on the clean face, as spectra are aligned in practice. A measured spectrum counts from the sample's Fermi level, and so lies several eV lower, so it's the distances between the lines here, the substrate's included, that compare with one. A shift is this line less the other, so that a positive one is a higher binding energy. Its initial-state part is the change in the depth of the shell's Kohn–Sham level without a hole, and its final-state part is the rest, which is negative where the hole is better screened. Satellites, multiplets and vibrations are left out.", "method": "Plane-wave PAW DFT in VASP 6.6.1, in r²SCAN, HSE06 and PBEsol, all on that one structure, with a cutoff of 450 eV, real-space projectors, Gaussian smearing of 0.05 eV, the Γ point, and the Coulomb kernel cut off across the vacuum. The PAW files are O, Zr_sv, Si_GW, H and I. Each energy is the difference of two self-consistent total energies, with and without the hole (ΔSCF). The hole is spherical and has no spin, and the rest of the core is frozen. The runs have no spin. The electron leaves the slab. Our own classical correction turns the thin slab, with a hole in every cell, into a thick solid with one hole. It treats the hole as a charge in a layered dielectric (after Komsa and Pasquarello, Phys. Rev. Lett. 110, 095505, 2013), whose permittivity is the slab's own answer to a field in r²SCAN. With a hole the bands' fillings are held, with few or no empty bands, so VASP's warnings of too few bands and of their order are expected. The energy is minimised until a step gains under 3 meV, or for at most 16 steps (twice, if those still gain over 30), in PBEsol from the ground state's orbitals, and then in each other functional from the last one's. That aims at the state which grows out of the ground state, though where the hole pulls an empty level down, electrons can drift into it. Charges are Bader's, from critic2, and count the hole's own. They're only a rough guide to a shift, since a hole makes its atom's basin swell, and the border between two atoms of one element moves easily. So a species' gain of Bader electrons overstates what the hole draws from the slab, most of all where its atom is bonded to the surface. A bond here is a distance within about 0.4 Å of the sum of two covalent radii.", "scale": "The calculation gives only differences, so each functional is made to match one measured line of each element, which no shift depends on: Si 2p3/2 at 107.1 eV in SiH4 gas (our estimate from the 107.3 eV that Ozaki et al., 2016 give for Si 2p, which we take for the doublet's centre); I 3d5/2 at 627.56 eV in HI gas (as given by Beach, 1985); Zr 3d5/2 at 178.8 eV from the Fermi level in zirconium (as given by the X-Ray Data Booklet), with HSE06 made to match r²SCAN on ZrCl4 gas instead; O 1s at 539.9 eV in H2O gas (as given by Ozaki et al., 2016). ", "known_errors": "Our lab check was on OH, water and small molecules on oxides, half of them on TiO₂. r²SCAN missed 14 measured shifts between two lines of one element in one sample by 0.30 eV on average, or 11% of their mean size (HSE06 by 0.31 eV and PBEsol by 0.29 eV), and by 1.1 at most, and had the right sign in 14 of the 14 of 0.2 eV or more. It missed 4 distances between lines of unlike elements by 0.34 eV on average, or 0.16% (HSE06 by 0.26 eV and PBEsol by 0.53 eV), and by 0.5 at most. That met our own marks. It had no case like this one, with such a species on this sort of substrate, so these values' errors may be larger. A transition metal's own line in a compound is less sure: r²SCAN missed 6 measured shifts of Ti, Cr, Fe and Co between gases by 0.45 eV on average, or 18% (HSE06 by 0.30 eV). The scale of Zr is set in a metallic crystal, and carries over to other materials less well. On such scales r²SCAN's binding energies of gases were off from measurements by -0.1 to +0.1 eV for Sn, -1.2 to -0.3 eV for Ti, -1.1 to -0.3 eV for Cr, +0.3 to +0.4 eV for Fe and +0.2 to +0.9 eV for Co (at most 0.3%), and no other element was tested. A distance between such a line and another element's has that error too, and shifts between like compounds should be surer. On the molecules by which we chose the PAW files, r²SCAN's shifts differed on average from those of all-electron PySCF, whose whole core relaxes, by 0.18 eV for Si (7%; 6 molecules; 0.11 eV in the final-state part alone), 0.05 eV for I (1%; 3 molecules; 0.32 eV in the final-state part alone), 0.05 eV for Zr (2%; 4 molecules; 0.05 eV in the final-state part alone) and 0.03 eV for O (2%; 8 molecules; 0.05 eV in the final-state part alone). In tests on a few insulators and semiconductors, a line moved by 0.03 eV on average and 0.16 at most with the holes twice as far apart, at the same coverage (21 holes, in PBEsol); by 0.03 eV on average and 0.10 at most with a thicker slab (9 holes, in PBEsol); by 0.01 eV on average and 0.08 at most with a finer k-mesh (15 holes, in PBEsol); by 0.03 eV on average and 0.13 at most with a cutoff of 600 eV and exact projectors (9 holes, in r²SCAN). Between our thin slabs of one compound, the distance of the substrate's own lines from each other varies by up to about 0.4 eV (0.7 in SrTiO₃). No shift of a surface species from a free molecule was checked against measurements, and such a one also has the error of the face's vacuum level. The lines are for this coverage, and include the field of the species in the other cells. In three PBEsol tests outside metals, a quarter of the coverage moved a line by 0.14 to 0.37 eV, or 14 to 27% of the species' change to the vacuum level. A line also depends on its structure: bonds 0.02 Å shorter moved one molecule's Hf 4f by 0.22 eV.", "doubts_on_the_structure": ["It counts as whole, but has 1 I–Si bond stretched by over 18%, and so has gone part of the way to a reaction."], "substrate": {"about": "Its own lines are of a hole on one atom near the clean slab's middle, which is only 4 Å under its outermost atoms, moved by their initial-state shifts to the mean of that element's atoms there.", "binding_energy_eV": {"Zr 3d5/2": {"r²SCAN": 186.73, "HSE06": 186.76, "PBEsol": 186.43}, "O 1s": {"r²SCAN": 535.15, "HSE06": 535.18, "PBEsol": 535.34}}, "standard_deviation_of_those_atoms'_levels_in_r²SCAN_eV": {"Zr": 0.09, "O": 0.29}, "electronic_permittivity_in_the_slab's_middle_in_r²SCAN": 4.9, "change_of_the_vacuum_level_from_the_clean_face's_in_r²SCAN_eV": 0.27}, "lines": [{"line": "Si 2p3/2", "atom": "Si1", "which_is": "Si in SiH2I2, bonded to 2 H and I, and to O of the surface", "atoms_like_it_with_itself": 1, "bond_lengths_ang": {"H": [1.47, 1.47], "I": [2.55], "surface O": [1.66]}, "height_over_the_clean_face's_outermost_heavy_atom_ang": 1.5, "binding_energy_eV": {"r²SCAN": 106.74, "HSE06": 106.86, "PBEsol": 106.63}, "shifts": [{"from": "free SiH2I2's Si bonded to 2 H and 2 I", "eV": {"r²SCAN": -1.29, "HSE06": -1.21, "PBEsol": -1.34}, "initial-state_part_in_r²SCAN_eV": -0.33, "final-state_part_in_r²SCAN_eV": -0.96}], "in_r²SCAN": {"bader_charge_without_and_with_the_hole_e": [2.62, 1.82], "species'_gain_of_bader_electrons_with_the_hole": 0.32, "correction_for_the_hole's_images_already_included_eV": 2.54}}, {"line": "I 3d5/2", "atom": "I2", "which_is": "I in SiH2I2, bonded to Zr of the surface", "atoms_like_it_with_itself": 1, "bond_lengths_ang": {"surface Zr": [3.01]}, "height_over_the_clean_face's_outermost_heavy_atom_ang": 1.4, "binding_energy_eV": {"r²SCAN": 624.15, "HSE06": 624.2, "PBEsol": 624.26}, "shifts": [{"from": "free SiH2I2's I bonded to Si", "eV": {"r²SCAN": -2.49, "HSE06": -2.44, "PBEsol": -2.39}, "initial-state_part_in_r²SCAN_eV": -0.94, "final-state_part_in_r²SCAN_eV": -1.55}], "in_r²SCAN": {"bader_charge_without_and_with_the_hole_e": [-0.6, 0.07], "species'_gain_of_bader_electrons_with_the_hole": 0.25, "correction_for_the_hole's_images_already_included_eV": 2.46}}, {"line": "I 3d5/2", "atom": "I3", "which_is": "I in SiH2I2, bonded to Si, and to Zr of the surface", "atoms_like_it_with_itself": 1, "bond_lengths_ang": {"Si": [2.55], "surface Zr": [3.35]}, "height_over_the_clean_face's_outermost_heavy_atom_ang": 1.9, "binding_energy_eV": {"r²SCAN": 625.04, "HSE06": 625.08, "PBEsol": 625.04}, "shifts": [{"from": "free SiH2I2's I bonded to Si", "eV": {"r²SCAN": -1.6, "HSE06": -1.56, "PBEsol": -1.6}, "initial-state_part_in_r²SCAN_eV": -0.31, "final-state_part_in_r²SCAN_eV": -1.29}], "in_r²SCAN": {"bader_charge_without_and_with_the_hole_e": [-0.6, 0.09], "species'_gain_of_bader_electrons_with_the_hole": 0.18, "correction_for_the_hole's_images_already_included_eV": 2.57}}, {"line": "Zr 3d5/2", "atom": "Zr4", "which_is": "surface Zr bonded to 6 O, and to I of the species", "atoms_like_it_with_itself": 2, "bond_lengths_ang": {"O": [2.02, 2.07, 2.09, 2.09, 2.25, 2.28], "species I": [3.35]}, "height_over_the_clean_face's_outermost_heavy_atom_ang": -1.2, "binding_energy_eV": {"r²SCAN": 186.82, "HSE06": 186.86, "PBEsol": 186.49}, "shifts": [{"from": "the substrate's own line", "eV": {"r²SCAN": 0.09, "HSE06": 0.1, "PBEsol": 0.06}, "initial-state_part_in_r²SCAN_eV": 0.06, "final-state_part_in_r²SCAN_eV": 0.03}], "in_r²SCAN": {"bader_charge_without_and_with_the_hole_e": [2.61, 2.64], "range_of_the_like_atoms'_initial-state_shifts_from_this_one_eV": [0.0, 0.2], "correction_for_the_hole's_images_already_included_eV": 2.24}}, {"line": "O 1s", "atom": "O5", "which_is": "surface O bonded to 3 Zr, and to Si of the species", "atoms_like_it_with_itself": 1, "bond_lengths_ang": {"Zr": [2.28, 2.45, 2.71], "species Si": [1.66]}, "height_over_the_clean_face's_outermost_heavy_atom_ang": -0.1, "binding_energy_eV": {"r²SCAN": 536.53, "HSE06": 536.54, "PBEsol": 536.58}, "shifts": [{"from": "the substrate's own line", "eV": {"r²SCAN": 1.38, "HSE06": 1.36, "PBEsol": 1.24}, "initial-state_part_in_r²SCAN_eV": 0.9, "final-state_part_in_r²SCAN_eV": 0.48}], "in_r²SCAN": {"bader_charge_without_and_with_the_hole_e": [-1.56, -0.94], "correction_for_the_hole's_images_already_included_eV": 2.38}}], "agreement_of_the_functionals": {"shifts_whose_sign_they_agree_on": 4, "shifts_whose_sign_they_disagree_on": 0, "other_shifts_within_0.1_eV_of_zero_in_one_or_more": 1, "their_mean_span": "0.09 eV, or 6% of the shifts' mean size"}, "clean_face's_top_atoms'_binding_energies_in_r²SCAN_eV": ["O bonded to 2 Zr, 0.0 Å deep: 534.21", "Zr bonded to 6 O, 1.4 Å deep: 186.75", "O bonded to 3 Zr, 0.4 Å deep: 534.88", "Zr bonded to 7 O, 1.4 Å deep: 186.50", "O bonded to 4 Zr, 2.1 Å deep: 535.05", "O bonded to 3 Zr, 0.9 Å deep: 534.73", "O bonded to 3 Zr, 2.5 Å deep: 534.99"], "structure": {"about": "In Å, with z along the outward normal. The atoms with lines are numbered, and the rest of the species and the slab's nearest atoms follow.", "cell_ang": [[11.97, 0.0, 0.0], [-4.981, 11.115, 0.0], [0.0, 0.0, 22.0]], "atoms": ["Si1 0.00 0.00 0.00", "I2 -2.30 2.05 -0.11", "I3 1.71 -1.85 0.41", "Zr4 0.42 -1.87 -2.67", "O5 -0.16 0.08 -1.65", "H -1.11 -0.66 0.70", "H 0.66 1.15 0.62", "O 0.37 -2.17 -4.67", "O -0.84 -3.37 -1.98", "O 2.38 -1.17 -2.86", "O 1.63 -3.56 -2.54", "O -1.61 -1.21 -3.39", "Zr -2.20 0.76 -2.82", "Zr 1.07 2.36 -2.43", "O 2.48 1.31 -1.53", "O -0.82 2.16 -3.54", "O -3.35 2.58 -3.12", "Zr 3.55 -2.98 -2.98", "Zr 0.31 -5.23 -2.45", "O -3.16 5.00 -1.54", "Zr -2.72 -3.17 -2.94", "Zr -1.36 -1.21 -5.54", "O 1.95 1.55 -4.03", "O -4.10 0.23 -2.53", "Zr -2.05 4.19 -2.94"]}, "run_times": ["the ground state of a slab in VASP, in PBEsol and then r²SCAN and then HSE06, with its answer to a field (113 atoms): 2,964 s on 16 vCPUs (AMD EPYC).", "a core hole of a slab in VASP, in PBEsol and then r²SCAN and then HSE06, 5 runs (113 atoms): 1,446 to 2,356 s each on 16 vCPUs (AMD EPYC)."]}